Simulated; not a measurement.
{"formula": "LaYAgSn", "space_group": "F-43m", "property": "relaxed structure and formation energy", "method": {"name": "r²SCAN", "program": "dft", "known_error": "On alloys and other crystals with few anions or none in our tests, it missed measured formation enthalpies by 0.05 eV per atom and volumes by 1.5% on average. Its competing phases and elements may have used any of our builds. Put on one zero, their energies agreed within 0.13 meV per atom in nine of ten, but about one magnetic run in fifty ended in another state."}, "notes": ["A learned potential took the relaxation's first steps, and DFT finished it. No distortion of lower symmetry was looked for, except any that an order of spins or orbitals brings, so the crystal may be unstable against one.", "The values with spin–orbit coupling rest on a further run, with no atom moved and the spins started along c. All the others leave it out.", "The hull is built from a list of measured and predicted phases of these elements, in the same method. Most of those were relaxed by a learned potential and then loosely by DFT, which in a few left the potential's cell as it was.", "In our tests the cohesive energies of 22 transition metals missed by 0.4 eV per atom on average, and a compound carries its elements' errors in proportion.", "The states at the Fermi level are averaged over about 0.1 eV.", "Our list of phases has no other structure of this formula, so none was compared.", "r²SCAN puts grey tin, the reference for Sn, about 0.1 eV per atom too far below white tin, the metal (against the real difference in Mehl et al., arXiv:2010.07168). So a metal's formation energy can be about 0.1 eV too high for each Sn atom, as our fit to measured intermetallics also finds, with a wide scatter. That changes its energy above the hull only where elemental Sn is a competing phase."], "caution": "Some of these results are doubtful; see the notes after them.", "values": {"formation_energy_eV_per_atom": -0.574, "energy_above_hull_meV_per_atom": 103, "cohesive_energy_eV_per_atom": 4.12, "band_gap_eV": 0.0, "states_at_fermi_level_per_eV_per_atom": 0.55, "unenhanced_sommerfeld_coefficient_mJ_per_K2_per_mol_of_atoms": 1.31, "density_g_per_cm3": 6.88, "volume_Å3_per_atom": 27.44, "magnetic_order": "ferromagnetic", "kind_of_order_is_decided_in_this_method": true, "net_moment_μB_per_formula_unit": 0.94, "formation_energy_with_spin_orbit_eV_per_atom": -0.576, "band_gap_with_spin_orbit_eV": 0.0, "states_at_fermi_level_with_spin_orbit_per_eV_per_atom": 0.56, "dimensions_of_bonding": 3, "is_polar": false, "nearest_neighbours_Å": {"La–Sn": 3.29, "Y–Ag": 3.29}, "neighbours": {"La": "4 Sn at 3.29 Å, 4 Ag at 3.29 Å and 6 Y at 3.80 Å", "Y": "4 Ag at 3.29 Å, 4 Sn at 3.29 Å and 6 La at 3.80 Å", "Ag": "4 Y at 3.29 Å and 4 La at 3.29 Å", "Sn": "4 La at 3.29 Å and 4 Y at 3.29 Å"}, "shortest_distances_of_other_pairs_Å": {"Ag–Sn": 3.8}, "lowest_mixture_of_other_formulas": [{"formula": "La4Sn3", "space_group": "I-43d", "share_of_atoms": 0.438, "formation_energy_eV_per_atom": -0.931, "structure_is_by_analogy": true}, {"formula": "YAg2", "space_group": "I4/mmm", "share_of_atoms": 0.312, "formation_energy_eV_per_atom": -0.315, "structure_is_from": "the Materials Project"}, {"formula": "Y5Sn3", "space_group": "P6_3/mcm", "share_of_atoms": 0.167, "formation_energy_eV_per_atom": -0.866, "structure_is_from": "the Materials Project"}, {"formula": "YAg", "space_group": "Pm-3m", "share_of_atoms": 0.083, "formation_energy_eV_per_atom": -0.323, "structure_is_from": "the Materials Project"}], "energy_above_that_mixture_meV_per_atom": 103}, "structure": {"cell": {"a": 7.6}, "sites": [["La", "4a", 0, 0, 0], ["Y", "4b", 0.5, 0.5, 0.5], ["Ag", "4c", 0.25, 0.25, 0.25], ["Sn", "4d", 0.75, 0.75, 0.75]], "relaxed_in": "r²SCAN", "before_relaxation": {"source": "a calculated one from the Alexandria database", "space_group": "F-43m", "cell": {"a": 7.615}, "sites": [["La", "4a", 0, 0, 0], ["Y", "4b", 0.5, 0.5, 0.5], ["Ag", "4c", 0.25, 0.25, 0.25], ["Sn", "4d", 0.75, 0.75, 0.75]]}}, "notes_on_the_results": {"notes": ["The formation energy is relative to double hcp La, hcp Y (ferromagnetic in r²SCAN, unlike the real metal; the moments lower that metal by about 40 meV per Y atom), fcc Ag and grey Sn.", "DFT often gives a metal weak moments that the real one lacks, so this one's may not be real."]}, "run_times": {"relaxation_and_ground_state": ["The learned potential PET-MAD, first guess at the structure, which DFT may not use (4 atoms): 6 s on 4 vCPUs (AMD EPYC).", "r²SCAN single point, 9 runs: from 5 s (4 atoms, 432 k-points, light settings) to 74 s (8 atoms, 256 k-points, spin-polarised, light settings) on 4 vCPUs (Intel Xeon), summing to 4.3 min.", "r²SCAN single point, 2 runs (spin-polarised): 30 s (8 atoms, 1,000 k-points) and 94 s (16 atoms, 128 k-points, light settings) on 16 vCPUs.", "r²SCAN relaxation (4 atoms, 7×7×7 k-mesh, spin-polarised, 3 steps): 16 s on 4 vCPUs (Intel Xeon).", "r²SCAN relaxation (4 atoms, 2,000 k-points, spin-polarised, 3 steps): 7 s on 16 vCPUs (AMD EPYC).", "r²SCAN single point with band energies (4 atoms, 2,000 k-points, bands at 72 k-points, spin-polarised): 41 s on 4 vCPUs (Intel Xeon).", "r²SCAN single point with density of states (4 atoms, 11×11×11 k-mesh, spin-polarised): 29 s on 4 vCPUs (Intel Xeon).", "r²SCAN+SOC single point with density of states (4 atoms, 11×11×11 k-mesh): 20 s on 16 vCPUs (AMD EPYC).", "Together these used 64 vCPU-minutes."]}}